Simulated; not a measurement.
{"formula": "SrRhGa11", "space_group": "C2/m", "property": "orbital make-up of the electronic states", "method": {"name": "r²SCAN, with Löwdin's projections of the states", "program": "our DFT code", "known_error": "In our tests on 61 crystals, our DFT code and VASP agreed within 0.05 eV on a centre and 1 point on a share nine times in ten, but another choice of orbitals often changes a share by 10 to 60% of itself, and typically moves a centre by 0.1 eV, or by 0.3 for an early metal's d and 0.7 for a metal's p."}, "notes": ["Our DFT code projects the states on free atoms' orbitals, made orthogonal by Löwdin's method, and our own script averages over energy, so counts and shares are approximate.", "A shell's centre is the mean energy of the middle 80% of its filled states, over all its element's atoms, and its marks are the means around their 10% and 90% points. Its count includes its share of the bonds, so a formally empty shell has one too.", "Energies are from the Fermi level, and states are counted down to −12 eV, or −17 for Ga 4s and Ga 4p. A shell may have gaps between its marks, so its centre is a mean and needn't be a level. Weight in a distant band can pull a mark far out, and the centre too.", "Densities of states are of both spins, and are converged to about 5%, except beside narrow peaks and in dips. Those at the Fermi level are averaged over about 0.1 eV, so beside a steep edge they take in its tail.", "The rest of the states lies in shells that aren't named, such as most elements' outer s, or in no orbital, as between the atoms. Most metals' empty p shells aren't projected on, so their neighbours' counts and shares take in part of that weight.", "The empty d shell of Sr is projected on for the shares, and not for the counts.", "The d shell of Sr is wide enough to take in part of the neighbours' states, so its weight at the Fermi level can be too high."], "structure": {"cell": {"a": 5.152, "b": 12.232, "c": 8.007, "beta": 107.52}, "sites": [["Sr", "2a", 0, 0, 0], ["Rh", "2d", 0, 0.5, 0.5], ["Ga", "2c", 0, 0, 0.5], ["Ga", "4e", 0.25, 0.25, 0], ["Ga", "8j", 0.1277, 0.3855, 0.2469], ["Ga", "8j", 0.204, 0.1741, 0.3715]], "relaxed_in": "r²SCAN", "starting_structure": "a calculated one from the Alexandria database"}, "values": {"filled_shells": {"Rh 4d": {"electrons_per_atom": 8.4, "centre_eV": -2.9, "lower_mark_eV": -5.3, "upper_mark_eV": -1.1}, "Ga 4s": {"electrons_per_atom": 1.1, "centre_eV": -5.83, "lower_mark_eV": -10.2, "upper_mark_eV": -1.3}, "Ga 4p": {"electrons_per_atom": 2.0, "centre_eV": -4.05, "lower_mark_eV": -9.1, "upper_mark_eV": -0.7}}, "states_at_the_fermi_level_per_eV_per_atom": 0.33, "mean_states_per_eV_per_atom_in_ranges_from_the_fermi_level": {"−1.5 to 0 eV": 0.4, "−0.3 to 0 eV": 0.36, "0 to 0.3 eV": 0.31, "0 to 1.5 eV": 0.33}, "shares_at_the_fermi_level_percent": {"Ga 4p": 58, "Ga 4s": 22, "Rh 4d": 10, "Sr 4d": 6, "the rest": 3}, "states_at_the_fermi_level_per_eV_per_atom_of_its_element": {"Sr 4d": 0.26, "Rh 4d": 0.43, "Ga 4s": 0.086, "Ga 4p": 0.23}}, "ground_state": {"method": "r²SCAN", "program": "our DFT code", "energy_above_hull_meV_per_atom": 141, "magnetic_order": "none"}, "notes_on_the_results": {"notes": ["Within 1.5 eV of the Fermi level the density of states, per eV and atom and averaged over about 0.1 eV, is highest (0.47) at −1.35 eV. Within 1.5 eV of the Fermi level it is lowest (0.28) at +0.30 eV."]}, "run_times": {"this_property": ["Our DFT code, r²SCAN single point with density of states, 2 runs (13 atoms, 320 k-points, 2,025-point k-mesh for the density of states): 94 s to 1.7 min each on 16 vCPUs (Intel Xeon).", "Of these, the runs added for the analysis of the shells (methods run: r²SCAN) used 27 vCPU-minutes.", "Of these, the runs added for the analysis of the Fermi level (methods run: r²SCAN) used 25 vCPU-minutes.", "A calculation may also rest on runs that weren't added for it."]}}